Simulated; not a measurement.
{"property": "capture of carriers at a defect's level", "host": "germanium", "formula": "Ge", "space_group": "Fd-3m", "defect": "Pt on a site of Ge", "symbol": "Pt_Ge", "level": "(+1/0)", "series": ["Capture at the levels of Pt_Ge in germanium", "Capture at the (+1/0) level of Pt_Ge in germanium, alone and with a neighbouring defect", "Capture at the (+1/0) level of defects on a site of Ge in germanium", "Capture at the (+1/0) level of Pt on a group-IV site, in several hosts"], "method": "Every value is calculated by DFT, and not measured, in our plane-wave PAW DFT code. Each is under its method's name: the screened hybrid HSE06; DD-r²SCAN, which is r²SCAN with a share of 1/ε∞ = 0.065 of unscreened exact exchange; the middle-range hybrid HISS; or plain r²SCAN, whose gap is too narrow. The cell has 216 sites, on the measured lattice (at 298 K, doi:10.1107/S0021889875010965), with a shifted 2×2×2 k-mesh and smooth cutoffs centred on 360 eV (HSE06 and HISS) and 570 eV (DD-r²SCAN and r²SCAN). The defect's runs and the band edges take large frozen cores for Ge. Each charge's start came from a search of many sites, shapes and spins in r²SCAN and HSE06. HSE06 relaxed those starts. To find two states that a downhill path joins, one charge's structure is then given the other charge and relaxed. Each method relaxed both states at those spins, and followed each along the line through the minima, with closed shells kept unpolarised. Lower electronic states were searched for at both minima's structures, and not at the other points. The points take a looser SCF tolerance than the default, which moved a test's energy by under 0.2 meV. Where the carrier leaves its orbital on the defect, the difference of the two curves is extended as a straight line. Levels have Kumagai and Oba's correction (Phys. Rev. B 89, 195205), and count from that method's own band edges. Cross-sections follow Alkauskas, Yan and Van de Walle (Phys. Rev. B 90, 075202), on each method's anharmonic curves. All take HSE06's electron–phonon coupling with the bands within 26 meV of the edge, uncorrected for the cell's charge, and a point charge's Sommerfeld factor at HSE06's harmonic mean mass. That analysis is by our own code. There is no spin–orbit coupling, dispersion term, vibrational entropy or narrowing of the gap by vibrations.", "lab_check": {"result": "This kind missed most of the marks that were set before it was compared with measurements. Only its levels passed. The figures are HSE06's, mostly for Si, Ge and GaN, and no gate oxide or silicon nitride was checked.", "levels": "Passed in HSE06 and DD-r²SCAN, and missed in the other two. 55 of 57 were found, and missed by 0.13 eV on average (10% of the gap), and by up to 0.67. DD-r²SCAN's missed by 0.13, HISS's by 0.18 and r²SCAN's by 0.28. Differences within a host missed by 0.14 eV, which is 90% of their mean size, though those over 0.2 eV had the right sign in 93% of pairs. The only three in oxides (Ga₂O₃ and ZnO) were all about 0.4 eV too shallow (34 to 71% of their depth). HSE06's gaps of GaN and AlN are 8% too narrow, and the other hybrids' 5 to 16% too wide. Oxides' gaps may be further off.", "relaxation_energies": "Missed. 20 were too large by 0.17 eV on average (53% of the measured mean), as an offset and not a factor, and the other hybrids' were larger still. In GaN about 0.07 eV of that comes from how the measured ones are defined. Changes within a host were good to 28%, and those over 0.1 eV had the right sign in 96% of pairs. Ten phonon energies were 37% too low, largely as they leave out the ions beyond the cell.", "light": "Missed. All 16 energies were too low, by 0.45 eV on average (17%; DD-r²SCAN's missed by 12% and HISS's by 11%) and by up to 1.3 in ZnO, though changes over 0.2 eV within a host all had the right sign. Ten widths in GaN were within 11% on average, but their order was unreliable.", "cross_sections": "Missed badly. 30 of 44 got a value. The 16 that release under three times their relaxation energy were off by a median factor of 10, and by up to 10⁵. The other 14 were off by a median factor of about 6,000, and by up to 10¹⁰ or more, nearly all too low, as were all 7 at attractive centres.", "barriers": "Missed. The cross-sections' own had a value for only 11, which missed by 0.02 eV on average, or as much as their size. Of the 16 classical barriers on the curves, 8 were under 0.1 eV, and the rest were 0.12 to 2.3 eV. So a high barrier or a small cross-section here doesn't show that the real capture is slow."}, "known_error": "A random sample, of 69 levels of 25 defects, was repeated in HSE06 in a cell about twice as large, at one k-point. In gaps over 2 eV the levels moved by 0.3% of the gap on average, the relaxation energies by 1.5% of their mean and the barriers by 5% of theirs. In narrower gaps those were 1.3%, 7% and 27%, the last mostly in a few cases. Cross-sections typically moved under twofold, but at worst by over 10⁵ (in Ge). By the later, fuller set of those repeats, about one in nine distances between the minima, and one in seven Huang–Rhys factors, moved by 10% or more. Searching 26 crossings in all coordinates changed their barriers by about 20% of their mean, and lowered 5 by over 0.1 eV. In a small cell, VASP's HSE06 repeated 172 sums of the two relaxation energies to 0.3% of their mean in the wider gaps, and to 0.5% in the narrower. In one more it ended in another electronic state, and was 55% higher. A barrier that rests on an extended curve is rough. Searching 47 defects again, with three times the random moves, found a state that was over 0.1 eV lower at 5 of their 154 stable charges (3%), all in oxides.", "definitions": "Q is the mass-weighted distance along the straight line from the higher charge's minimum (x = 0) to the lower's (x = 1). A charge's relaxation energy is its energy at the other's structure above its own minimum. Its phonon energy is from the cell's curvature along Q about that minimum, and its Huang–Rhys factor counts the phonons in its relaxation. A barrier on the curves is the least classical energy at which the two states meet, with the carrier at its band's edge. Tunnelling or a crossing off the line can make a real activation energy far lower, and a repulsive centre's field adds to it. Marcus's is (released − λ)²/4λ, for the mean relaxation energy λ, where the two are within twofold. A capture is inverted if it releases more than the final charge's relaxation energy. Light's energies are vertical ones, between the level and that band's edge. They're given where they lie in the gap and both charges keep the carrier on the defect, and don't show that it glows. A width is at half height, for a Gaussian. It takes one vibration along the line for all those in the cell, and so is narrower than they would give wherever soft and stiff ones both take part. A cross-section is for direct capture by many phonons alone, into one final structure, and is the coefficient over √(3kT/m), with the density-of-states mass. It leaves out capture through excited or hydrogen-like states, other vibrations, Auger capture and light, so a real one can be far larger. The carrier is taken to be in its band, though many oxides trap holes by themselves. A host's atom between the sites, with an empty site beside it, has sometimes just swung aside by about 1 Å, with its bonds whole. A small v is a vacancy.", "notes_with_values_in_HSE06_unless_they_name_another_method": ["Some of these results are doubtful; see the notes after them."], "band_gap_eV": {"HSE06": 0.79, "DD-r²SCAN": 0.71, "HISS": 1.06, "r²SCAN": 0.45}, "level_above_valence_band_eV": {"HSE06": 0.05, "DD-r²SCAN": 0.07, "HISS": 0.12, "r²SCAN": 0.0}, "distance_between_the_minima_u½Å": {"HSE06": 2.84, "DD-r²SCAN": 3.34, "HISS": 2.67, "r²SCAN": 3.04}, "longest_move_of_an_atom_Å": {"HSE06": 0.11, "DD-r²SCAN": 0.12, "HISS": 0.1, "r²SCAN": 0.11}, "states": [{"charge": 1, "net_spin_μB": 1, "structure_in_HSE06": "One Pt lies on a 4-fold site of Ge, with 4 Ge at 2.42 Å.", "relaxation_energy_eV": {"HSE06": 0.09, "DD-r²SCAN": 0.08, "HISS": 0.11, "r²SCAN": 0.06}, "phonon_energy_meV": {"HSE06": 8, "DD-r²SCAN": 6, "HISS": 12, "r²SCAN": 8}, "Huang_Rhys_factor": {"HSE06": 11.0, "DD-r²SCAN": 15.0, "HISS": 9.5, "r²SCAN": 7.8}}, {"charge": 0, "net_spin_μB": 0, "structure_in_HSE06": "One Pt lies on a 4-fold site of Ge, with 4 Ge at 2.40 Å.", "relaxation_energy_eV": {"HSE06": 0.11, "DD-r²SCAN": 0.09, "HISS": 0.13, "r²SCAN": 0.03}, "phonon_energy_meV": {"HSE06": 11, "DD-r²SCAN": 10, "HISS": 12, "r²SCAN": 7}, "Huang_Rhys_factor": {"HSE06": 10.0, "DD-r²SCAN": 9.4, "HISS": 10.0, "r²SCAN": 3.6}}], "electron_capture": {"reaction": "Pt_Ge(+1) + e⁻ → Pt_Ge(0)", "centre": "attractive", "energy_released_eV": {"HSE06": 0.74, "DD-r²SCAN": 0.63, "HISS": 0.94, "r²SCAN": 0.44}, "barrier_rests_on_an_extended_curve_in": "HSE06", "barrier_on_the_curves_eV": {"HSE06": 0.66, "DD-r²SCAN": "not found, as the level stops moving", "HISS": "not found, as too few points count", "r²SCAN": "not found, as the level stops moving"}, "Marcus's_barrier_eV": {"HSE06": 1.05, "DD-r²SCAN": 0.82, "HISS": 1.43}, "emitted_light_eV": {"HSE06": 0.64, "DD-r²SCAN": 0.54, "HISS": 0.82, "r²SCAN": 0.42}, "its_width_at_0_K_eV": {"HSE06": 0.09, "DD-r²SCAN": 0.05, "HISS": 0.09, "r²SCAN": 0.01}, "absorbed_light_that_frees_the_carrier_eV": {"HISS": 1.05}, "doubts_on_the_cross_section": "In HSE06 the capture releases over three times its relaxation energy, where one vibration gives far too little, and other routes usually take over. An attractive centre often captures much faster through its hydrogen-like states.", "direct_multiphonon_cross_section_at_300_K_cm²": {"HSE06": 4.6e-24}, "in_HSE06": {"coupling_eV_per_u½Å": 0.0023, "coupling_taken_at": "Pt_Ge(0)", "Sommerfeld_factor_at_300_K": 3.8, "coefficient_at_300_K_cm³_per_s": 1.2e-16, "cross_section_cm²": {"150 K": "under 1e-24", "450 K": 1.5e-21}}}, "hole_capture": {"reaction": "Pt_Ge(0) + h⁺ → Pt_Ge(+1)", "centre": "neutral", "energy_released_eV": {"HSE06": 0.05, "DD-r²SCAN": 0.07, "HISS": 0.12, "r²SCAN": 0.0}, "barrier_rests_on_an_extended_curve_in": "HISS", "barrier_on_the_curves_eV": {"HSE06": 0.01, "DD-r²SCAN": 0.0, "HISS": 0.0, "r²SCAN": 0.01}, "Marcus's_barrier_eV": {"HSE06": 0.01, "DD-r²SCAN": 0.0, "HISS": 0.0}, "absorbed_light_that_frees_the_carrier_eV": {"HSE06": 0.16, "DD-r²SCAN": 0.17, "HISS": 0.25}, "direct_multiphonon_cross_section_at_300_K_cm²": {"HSE06": 3.5e-14, "DD-r²SCAN": 9.7e-14, "HISS": 6.7e-14, "r²SCAN": 1.9e-14}, "its_range_among_the_hybrids_in_decades": 0.4, "in_HSE06": {"coupling_eV_per_u½Å": 0.025, "coupling_taken_at": "Pt_Ge(+1)", "Sommerfeld_factor_at_300_K": 1.0, "coefficient_at_300_K_cm³_per_s": 6.6e-07, "cross_section_cm²": {"150 K": 5.6e-14, "450 K": 2.5e-14}, "its_activation_energy_near_300_K_eV": -0.02}}, "agreement_between_methods": {"the_level_lies": {"in the gap's lower half": "HSE06, DD-r²SCAN, HISS and r²SCAN"}, "the_electron's_capture_is": {"inverted": "HSE06, DD-r²SCAN, HISS and r²SCAN"}, "the_hole's_capture_is": {"not inverted": "HSE06, DD-r²SCAN and r²SCAN", "inverted": "HISS"}, "range_of_λ_among_the_hybrids_as_percent_of_its_mean": 29}, "atoms_in_HSE06": {"orbital_that_takes_the_carrier": "By Löwdin's projections at x = 0.5 and one k-point, which can make like atoms differ, it has 15% on Ge3 (mostly p), 12% on Pt1 (mostly d), 7% on Ge1 (mostly p) and 7% on Ge2 (mostly p), and 17% on the half of the atoms that is furthest from the defect.", "bonds_and_near_distances_that_change_most_Å_from_+1_to_0": ["Ge3–Ge6 2.484 → 2.510", "Ge7–Ge4 2.484 → 2.510", "Ge5–Ge1 2.484 → 2.510", "Ge8–Ge2 2.484 → 2.509", "Ge9–Ge1 2.453 → 2.436", "Ge3–Ge10 2.453 → 2.436"], "columns": "atom | place at x = 0, in Å from the defect's middle | move to x = 1, in Å | moments at x = 0 and 1, in μB", "nearest_atoms": ["Pt1 | 0.00 0.00 0.00 | 0.00 0.00 0.00 | 0.24 0.00", "Ge1 | -1.36 -1.36 1.46 | 0.05 0.05 0.07 | 0.07 0.00", "Ge2 | 1.36 1.36 1.46 | -0.05 -0.05 0.07 | 0.07 0.00", "Ge3 | -1.36 1.36 -1.46 | 0.06 -0.05 -0.07 | 0.07 0.00", "Ge4 | 1.36 -1.36 -1.46 | -0.06 0.06 -0.07 | 0.07 0.00", "Ge5 | -2.78 -2.78 0.00 | 0.05 0.05 0.03 | 0.01 0.00", "Ge6 | -2.78 2.79 0.00 | 0.06 -0.06 -0.03 | 0.01 0.00", "Ge7 | 2.79 -2.78 0.00 | -0.06 0.06 -0.03 | 0.01 0.00", "Ge8 | 2.79 2.79 0.00 | -0.05 -0.05 0.03 | 0.01 0.00", "Ge9 | 0.02 -2.83 2.86 | -0.01 -0.01 0.04 | 0.02 0.00", "Ge10 | 0.02 2.84 -2.85 | -0.01 0.01 -0.04 | 0.02 0.00"]}, "curves_in_HSE06": {"columns": "x | Q in u½Å | the cell's energy in eV above its own minimum, of Pt_Ge(+1) | of Pt_Ge(0). Brackets mark a point that the curve leaves out, as one charge's electrons are changing their state there or before it, and a dash one that wasn't obtained.", "points": ["-5.33 | -15.16 | 2.618 | –", "-3.99 | -11.34 | 1.265 | –", "-1.24 | -3.53 | 0.061 | (0.294)", "0.00 | 0.00 | 0.000 | 0.109", "0.25 | 0.71 | 0.006 | 0.063", "0.50 | 1.42 | 0.022 | 0.029", "0.75 | 2.13 | 0.050 | 0.007", "1.00 | 2.84 | 0.088 | 0.000", "2.12 | 6.02 | (0.358) | 0.145", "3.26 | 9.28 | (0.839) | 0.599", "4.46 | 12.68 | – | 1.394", "5.74 | 16.32 | – | 2.590"]}, "host_crystal": {"primitive_cell_Å": ["0.0000 2.8289 -2.8289", "-2.8285 -2.8288 0.0000", "0.0000 2.8289 2.8289"], "supercell_matrix": [[3, 6, 3], [3, 0, 3], [3, 0, -3]], "nearest_image_Å": 17, "means_over_directions_in_HSE06": {"optical_permittivity": 15.36, "static_permittivity": 15.4}, "masses_of_one_band_and_valley_in_HSE06": {"electron": {"density_of_states": 0.21, "harmonic_mean": 0.12}, "hole": {"density_of_states": 0.39, "harmonic_mean": 0.077}}}, "notes_on_the_results": {"notes_with_values_in_HSE06_unless_they_name_another_method": ["In the search for starts Pt_Ge(0) had another spin within 0.1 eV, so its spin is undecided.", "In DD-r²SCAN and r²SCAN the level stops moving along the line before it reaches the conduction band. An excited state, which an extended curve may follow, or other motions could still take it there, so this doesn't show that electrons are captured slowly."]}, "run_times": ["HSE06 relaxation and search for lower electronic states in our DFT code, 3 runs (216 atoms): 44 to 53 s each on one H200.", "HSE06 in our DFT code: both charges' relaxations, the points of both curves, and the searches for lower electronic states (216 atoms): 354 s on one H200.", "HSE06 relaxation of the perfect supercell, and band edges in the primitive cell, in our DFT code (216 atoms): 15 s on one H100.", "HSE06 electron–phonon couplings with the band edges in our DFT code (216 atoms): 226 s on one H200.", "DD-r²SCAN in our DFT code: both charges' relaxations, the points of both curves, and the searches for lower electronic states (216 atoms): 981 s on one H200.", "DD-r²SCAN relaxation of the perfect supercell, and band edges in the primitive cell, in our DFT code (216 atoms): 26 s on one H200.", "HISS in our DFT code: both charges' relaxations, the points of both curves, and the searches for lower electronic states (216 atoms): 783 s on one H200.", "HISS relaxation of the perfect supercell, and band edges in the primitive cell, in our DFT code (216 atoms): 36 s on one H200.", "r²SCAN in our DFT code: both charges' relaxations, the points of both curves, and the searches for lower electronic states (216 atoms): 10,571 s on 32 vCPUs (Intel Xeon).", "r²SCAN relaxation of the perfect supercell, and band edges in the primitive cell, in our DFT code (216 atoms): 81 s on 32 vCPUs (AMD EPYC)."]}